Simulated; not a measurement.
{"formula": "AgAlO2", "space_group": "Pna2_1", "property": "point defect", "of": {"defect": "Cl on O's site", "site": ["O", "4a", 0.1217, 0.1735, 0.4355]}, "method": {"name": "HSE06 supercell at one k-point, with the atoms held where r²SCAN left them after a search in PBEsol, and corrected for its size", "program": "VASP 6.6.1, with our DFT code for the band gap and the permittivities, and pydefect 0.10.1 for the correction", "known_error": "Twenty donors' levels were 0.13 eV from measured ones on average, but the eight deeper than 0.1 eV were 0.3 off and the worst 1.2."}, "notes": ["Only the nearest neighbours are listed, so longer bonds may be left out.", "A shallow level's depth isn't the hybrid's own, since the model takes its mass and permittivity from the study in r²SCAN.", "The remaining notes are on the crystal's structure and ground state.", "A real form can lie above another if it is made at high pressure or temperature. DFT can also misrank two forms, as r²SCAN puts rutile above anatase, and hcp Co above bcc.", "r²SCAN puts Cu's and Ag's filled d levels too high, so such a compound's gap is typically 0.8 to 1.5 eV too narrow, and can close."], "caution": "Some of these results are doubtful; see the notes after them.", "values": {"host_band_gap_eV": 2.39, "stable_charges": [1, 0], "transition_levels": [{"charges": "+1/0", "above_valence_band_eV": 2.32, "below_conduction_band_eV": 0.07, "kind": "shallow donor"}]}, "structure": {"cell": {"a": 5.395, "b": 6.97, "c": 5.417}, "sites": [["Ag", "4a", 0.053, 0.135, 0], ["Al", "4a", 0.0643, 0.6245, -0.0002], ["O", "4a", 0.0313, 0.5682, 0.3145], ["O", "4a", 0.1217, 0.1735, 0.4355]], "relaxed_in": "r²SCAN", "starting_structure": "a measured one from the Crystallography Open Database"}, "ground_state": {"method": "r²SCAN", "program": "our DFT code", "energy_above_hull_meV_per_atom": 83, "magnetic_order": "none"}, "notes_on_the_results": {"notes": ["Charges from +1 to −1 were calculated, in a supercell of 64 atoms whose images lie 10.3 Å apart. There, at one mean-value k-point, away from Γ, VASP relaxed eight defect structures with PBEsol, and then, with r²SCAN, the best at each charge that the defect held. A relaxation stops, often at its first step in the second functional, once it is predicted to gain under 4 meV more in the first or 8 meV in the second, and that gain is counted. One that runs out of steps may have up to 50 meV left. The size correction (after Kumagai and Oba) uses a static permittivity of 7.6 to 9.8 by axis. Of two sites it is on the one that is lowest at a charge of +1, by 0.10 eV in PBEsol. Its other charges were started only there, and on another site its levels may differ.", "VASP then ran HSE06 on two of the defect's structures and on the perfect cell, with the atoms held. Those are the states that were stable in r²SCAN or might become so, and the hybrid hasn't tested any other charge. The valence-band top is the perfect cell's highest level, moved by r²SCAN's step from its k-point to the true top, and the gap of 2.4 eV is HSE06's by our DFT code.", "As the Fermi level rises through the gap, the defect's charge goes from +1 to 0. (+1/0) is shallow: no deeper state of its electron was found, and a hydrogen-like model with a calculated band mass of 0.39 free-electron masses binds it by roughly 0.069 eV. No negative state was found to be stable in the gap.", "Counting from the valence-band top, the study from r²SCAN's energies, in the same gap, has (+1/0) shallow, about 0.069 eV from the conduction-band bottom by a hydrogen-like model.", "At a charge of +1, it has 2 Al at 2.27 Å and 2 Ag at 2.63 Å, where O had 2 Al at 1.76 Å and 2 Ag at 2.37 to 2.40 Å, and lies 0.4 Å off the site.", "In HSE06 some of the charge is in a band at a charge of 0, so that state is left out.", "At a charge of −1 the extra electrons spread widely from each of the search's usual starting structures that settled in PBEsol, whose conduction band lies too low. So three distorted starting structures were relaxed again at a k-point where that band lies 1.06 eV higher. None gave a settled structure with those electrons localised in the gap. A DX centre isn't ruled out.", "These further numbers aren't settled. A state at a charge of 0 isn't counted, since some of the charge is in a band. If it is counted, then by HSE06's own states, at +1 and 0, (+1/0) lies 0.24 eV inside the conduction band. The energy of so spread an electron depends on the cell. At its one k-point, the perfect crystal's lowest empty level lies 0.56 eV above the conduction-band bottom, and the electron gains up to 0.16 eV by exchange with itself.", "The remaining notes are on the crystal's structure and ground state.", "The crystal lies 83 meV per atom above another structure of this formula, a measured one (COD 1509232) in space group P6_3/mmc."]}, "run_times": {"this_property": ["Our DFT code, r²SCAN single point (16 atoms, 54 k-points): 9 s on 4 vCPUs (AMD EPYC).", "Our DFT code, HSE06 single point (16 atoms, 90 k-points): 58 s on 16 vCPUs (AMD EPYC).", "Our DFT code, r²SCAN single point with band energies (16 atoms, 108 k-points, bands at 4 k-points): 19 s on 4 vCPUs (AMD EPYC).", "Our DFT code, r²SCAN DFPT Γ-point phonons, permittivity and Born charges with their ground state (16 atoms, 96 k-points, further k-points of its own for the field's response): 84 s on 16 vCPUs (AMD EPYC).", "pydefect, finite-size charge corrections, 8 runs: 2 to 3 s each on 4 vCPUs (AMD EPYC), summing to 22 s.", "Its runs, timed or not, include those on the perfect crystal, and the semilocal search for the defect's structures."]}}